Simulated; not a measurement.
{"material": "amorphous Sc₂O₃", "defect": "interstitial Ag", "method": "These results are calculated by density functional theory, in the hybrid HSE06 unless a key names another functional. The film is modelled by 6 periodic cells, with no surface, which were chosen from 11 for a low energy and a wide gap. First the learned potential PET-MAD-S 1.6 quenched them from the melt at about 300 K/ps, with springs to keep hot anions from pairing. r²SCAN then aged each by keeping whichever of over 100 local disturbances lowered it, and r²SCAN+rVV10 relaxed it to zero stress. Plain r²SCAN then relaxed its atoms once more. Each site is a random hollow of a cell. The film only relaxes about the defect, and isn't melted or annealed with it, so an impurity that was there during growth may be bonded otherwise. The search can move the defect by a bond or more, and to another place at each charge. Our plane-wave PAW DFT code relaxed each charge at fixed volume and spin, first in r²SCAN (500 eV) from distorted starts and from the neighbouring charges' structures, and then in HSE06 (450 eV) from the best of those, and at some sites also from the bond that two holes make in the cell with nothing added, at Γ. Spin–orbit coupling and zero-point motion are left out. Charged cells have Kumagai and Oba's correction, and vertical levels that of Gake et al., both in our own code, with the film's dielectric constants from perturbation theory in r²SCAN, at Γ in one to three of its cells. A carrier that is trapped away from the defect gets a point charge of its own, even in a neutral cell. Where such a neutral has one pair and no spin, the defect's point charge is shifted by the dipole of the ions' moves. With a distant carrier the correction is rough, and can be off by more than the error stated below.", "known_error": "In our tests, mostly on vacancies, H and main-group guests in oxides and nitrides, a site's thermodynamic level in HSE06 moved by 0.05 eV in VASP at the same structures (root mean square), by 0.2 in a cell four times as large, and by 0.2 with 60% more starts, which moved a mean of six sites by 0.1. Most hardly moved, and a few by 1 eV or more. Those starts moved HSE06's vertical levels by 0.4 eV, and formation energies in both HSE06 and r²SCAN by 0.2, apart from two sites in Si₃N₄. Where we compared them, HSE06's gaps of such cells lay from about 1.5 eV under measured ones (SiO₂ and AlN) to about 1 over (Nb₂O₅), so whether a level near an edge is in a real film's gap isn't settled.", "check_against_measurements": "In HSE06, eleven vertical levels in amorphous oxides were 0.9 eV from measured absorption, photoemission and detrapping energies (root mean square), which misses our bar of 0.6, though an absorption also has the attraction that these leave out. The error in a change was 1.2 eV, against 2.1 for predicting none. HSE06's thermodynamic levels in two silicate glasses failed against redox potentials in melts: under 80% of pairs were in order, and changes were worse than predicting none. A melt compensates each charge and these cells don't, and the errors follow the defect's charge, by about 1 eV for each unit.", "definitions": "A level is the Fermi level at which two relaxed charges are equal in energy, whatever barrier lies between them. A vertical level keeps the atoms of its first charge, and has no attraction between electron and hole. Each method's edges are its own highest filled and lowest empty levels of the same cell with nothing added. They can be tail states, and they and the film's own traps can lie on the miscoordinated atoms that a fast quench leaves. U is the level at which a charge gains an electron less that at which it loses one. It is given only at sites where every carrier is on or beside the defect, and the spin on the Ag changes in both steps with no bond between anions made or broken, so its mean needn't be the difference of the mean levels. A carrier counts as spread if under about half of it lies in a sphere of 15 atoms' volume. So small a cell can't hold a shallow, hydrogen-like state. A state with no unpaired electron is spin-restricted. Some vertical levels' final states were also tried with two unpaired electrons, of parallel or opposed spins, and the lowest that is on or beside the defect counts. Each method has its own state of each charge, which is the lowest that it found before any correction, except that one with a spread carrier has to be 0.7 eV lower to count, and one with a carrier trapped elsewhere 0.5 eV. Charges that weren't tried can be lower, as the film itself can trap further carriers. A bond is any contact within 0.45 Å of the covalent radii's sum that no third atom bridges at over 80°. But two cations, or two anions, that have two N or O neighbours in common count as bonded only if they share a filled orbital near the gap. Formation energies have the Fermi level at the method's own valence edge, and exchange atoms with fcc Ag. They leave out what the glass itself gained, where undoing the defect shows a gain. If the Ag held all the change, its formal valence would be the charge. An atom's spin or share is that in its Voronoi cell. Where a state lists contacts between the film's cations, two that have an N or O neighbour in common appear only if they share a filled orbital near the gap. A real bond can be missing from that list.", "charges_tried": ["+3", "+2", "+1", "0", "−1"], "site": "3 of 6", "place_angstrom": [2.42, 3.62, 4.22], "the_host_cells_atoms_by_number_of_bonds_in_r2scan": {"O": {"3": 7, "4": 50, "5": 6}, "Sc": {"5": 7, "6": 29, "7": 6}}, "structure_before_relaxing_made_from_the_r2scan_host": {"lattice_angstrom": [[10.972, 0.239, -0.041], [0.236, 10.695, 0.01], [-0.048, 0.009, 10.808]], "positions_angstrom": {"O1": [4.18, 3.76, 8.28], "O2": [5.96, 6.38, 5.42], "O3": [0.23, 6.99, 4.33], "O4": [0.62, 2.57, 6.99], "O5": [9.85, 4.39, 8.11], "O6": [0.27, 7.98, 7.55], "O7": [0.22, 4.17, 4.36], "O8": [7.71, 6.17, 3.17], "O9": [1.71, 3.65, 9.35], "O10": [9.76, 1.34, 1.84], "O11": [8.09, -0.69, 7.94], "O12": [7.61, 0.47, 4.57], "O13": [7.88, 9.4, 2.67], "O14": [1.5, 1.31, 2.19], "O15": [1.94, 10.64, 6.9], "O16": [4.22, 0.92, 4.02], "O17": [9.3, 4.05, 2.15], "O18": [-0.25, 9.26, 2.39], "O19": [7.07, 4.14, 0.46], "O20": [6.58, 1.28, 6.84], "O21": [6.93, 5.18, 7.94], "O22": [2.82, 6.62, 3.83], "O23": [0.93, 1.33, 10.35], "O24": [1.37, 5.54, 7.01], "O25": [4.03, 7.01, 0.28], "O26": [11.72, 9.63, -0.66], "O27": [4.0, 6.42, 8.24], "O28": [6.54, 8.11, 7.61], "O29": [1.69, 6.77, 1.56], "O30": [8.19, 8.28, 5.46], "O31": [10.54, 9.99, 5.22], "O32": [5.22, 7.27, 2.76], "O33": [5.82, 3.65, 5.78], "O34": [2.28, 9.43, 1.46], "O35": [6.67, 1.41, 1.3], "O36": [9.64, 6.09, 6.08], "O37": [5.17, 10.01, 1.73], "O38": [3.79, 4.3, 0.58], "O39": [10.69, 11.37, 8.3], "O40": [10.3, 1.82, 4.45], "O41": [3.21, 4.38, 5.56], "O42": [4.7, 4.45, 3.07], "O43": [3.5, 8.24, 6.4], "O44": [3.96, 1.74, 12.04], "O45": [5.71, 9.26, 9.97], "O46": [1.3, 6.37, 9.72], "O47": [8.92, 2.56, 9.82], "O48": [8.96, 7.36, 8.43], "O49": [3.56, 0.89, 9.41], "O50": [3.49, 1.9, 6.35], "O51": [9.5, 5.49, 10.38], "O52": [1.06, 3.85, 1.47], "O53": [8.34, 4.19, 4.85], "O54": [7.43, 7.45, 0.47], "O55": [6.28, 1.52, 9.4], "O56": [2.64, -1.31, 4.02], "O57": [9.92, 6.72, 1.88], "O58": [9.0, 9.52, 10.46], "O59": [2.86, 8.79, 9.02], "O60": [5.72, 9.3, 4.69], "O61": [5.0, 10.31, 7.2], "O62": [8.97, 2.26, 6.78], "O63": [6.28, 2.6, 3.51], "Sc64": [11.25, 5.75, 11.49], "Sc65": [3.24, 5.11, 9.64], "Sc66": [3.38, 10.79, 2.51], "Sc67": [5.12, 5.11, 7.04], "Sc68": [10.87, 2.71, 8.92], "Sc69": [2.15, 8.03, 10.79], "Sc70": [1.43, 8.18, 3.07], "Sc71": [5.54, 8.17, 0.94], "Sc72": [7.47, 2.34, 5.36], "Sc73": [6.38, 11.13, 3.12], "Sc74": [3.35, -0.17, 5.74], "Sc75": [2.03, 10.66, 8.92], "Sc76": [9.13, 8.59, 1.39], "Sc77": [4.24, 7.82, 4.6], "Sc78": [8.17, 4.42, 9.31], "Sc79": [-0.04, 2.64, 2.84], "Sc80": [10.2, 9.48, 8.8], "Sc81": [10.64, 6.22, 8.31], "Sc82": [-0.76, 7.9, 5.8], "Sc83": [5.21, 0.51, -0.06], "Sc84": [6.48, 4.84, 4.14], "Sc85": [7.56, 8.52, 9.39], "Sc86": [4.33, 2.88, 4.68], "Sc87": [2.22, 7.37, 7.64], "Sc88": [1.61, 5.48, 4.97], "Sc89": [9.98, 3.91, 6.11], "Sc90": [9.64, 5.66, 3.78], "Sc91": [8.02, 1.26, 8.33], "Sc92": [7.74, 6.69, 6.81], "Sc93": [9.41, 0.14, 3.63], "Sc94": [11.11, 11.64, 6.27], "Sc95": [8.35, 2.48, 0.98], "Sc96": [6.69, -0.76, 6.32], "Sc97": [8.23, 5.66, 1.2], "Sc98": [5.38, 3.2, 1.54], "Sc99": [2.4, 3.46, 7.21], "Sc100": [3.68, 5.93, 2.04], "Sc101": [4.72, 8.59, 8.21], "Sc102": [2.25, 2.61, 11.27], "Sc103": [7.01, 8.0, 3.85], "Sc104": [4.85, 1.64, 7.94], "Sc105": [0.61, 10.67, 1.03], "Ag106": [2.42, 3.62, 4.22]}}, "gap_in_hse06_ev": 5.31, "gap_in_r2scan_ev": 3.99, "levels": [{"charges": "+3/+2", "above_valence_edge_in_hse06_ev": 1.04, "below_conduction_edge_in_hse06_ev": 4.27, "above_valence_edge_in_r2scan_ev": 0.34}, {"charges": "+2/+1", "above_valence_edge_in_hse06_ev": 0.77, "below_conduction_edge_in_hse06_ev": 4.54, "above_valence_edge_in_r2scan_ev": 0.18}, {"charges": "+1/0", "above_valence_edge_in_hse06_ev": 3.99, "below_conduction_edge_in_hse06_ev": 1.32, "above_valence_edge_in_r2scan_ev": 3.06}, {"charges": "0/−1", "above_valence_edge_in_hse06_ev": 3.25, "below_conduction_edge_in_hse06_ev": 2.06, "above_valence_edge_in_r2scan_ev": 2.42}, {"charges": "+3/+1", "above_valence_edge_in_hse06_ev": 0.9, "below_conduction_edge_in_hse06_ev": 4.41, "above_valence_edge_in_r2scan_ev": 0.26}, {"charges": "+1/−1", "above_valence_edge_in_hse06_ev": 3.62, "below_conduction_edge_in_hse06_ev": 1.69, "above_valence_edge_in_r2scan_ev": 2.74}], "vertical_levels": [{"from_charge": "+3", "to_charge": "+2", "above_valence_edge_in_hse06_ev": 2.38, "below_conduction_edge_in_hse06_ev": 2.93}, {"from_charge": "+2", "to_charge": "+3", "above_valence_edge_in_hse06_ev": -0.21, "below_conduction_edge_in_hse06_ev": 5.52, "notes_on_hse06": ["Here it lies within the valence band."]}, {"from_charge": "+2", "to_charge": "+1", "above_valence_edge_in_hse06_ev": 2.52, "below_conduction_edge_in_hse06_ev": 2.79}, {"from_charge": "+1", "to_charge": "0", "above_valence_edge_in_hse06_ev": 5.22, "below_conduction_edge_in_hse06_ev": 0.09}, {"from_charge": "0", "to_charge": "+1", "above_valence_edge_in_hse06_ev": 2.22, "below_conduction_edge_in_hse06_ev": 3.09}, {"from_charge": "0", "to_charge": "−1", "above_valence_edge_in_hse06_ev": 4.32, "below_conduction_edge_in_hse06_ev": 0.99}, {"from_charge": "−1", "to_charge": "0", "above_valence_edge_in_hse06_ev": 2.26, "below_conduction_edge_in_hse06_ev": 3.05}], "u_by_charge_in_hse06_ev": {"+2": -0.27, "+1": 3.22, "0": -0.74}, "states_in_hse06": [{"charge": "+3", "unpaired_electrons": 0, "carriers": "on or beside the defect", "lowest_of_the_charges_tried_at_fermi_levels": "below 0.90 eV", "formation_energy_in_r2scan_ev": -0.86, "correction_included_in_hse06_ev": 1.48, "bonds_of_the_added_Ag": "O at 1.98, O at 2.01, O at 2.02, O at 2.03, O at 2.41 Å", "other_minima": [{"uncorrected_energy_over_this_in_hse06_ev": 0.47, "unpaired_electrons": 2}, {"uncorrected_energy_over_this_in_hse06_ev": 0.79, "unpaired_electrons": 0, "carriers": "some trapped elsewhere in the film"}], "unpaired_electrons_tried_in_either_method": [0, 2], "starts": {"HSE06": 3, "r²SCAN": 33}, "largest_force_ev_per_angstrom": 0.007, "relaxed_positions_of_atoms_that_moved_over_0.15_angstrom": {"O7": [0.0, 4.18, 4.48], "O10": [9.87, 1.42, 1.91], "O12": [7.65, 0.82, 4.44], "O13": [7.98, 9.46, 2.8], "O14": [1.6, 1.28, 2.06], "O15": [1.88, 10.75, 6.47], "O16": [4.4, 0.99, 3.94], "O20": [6.55, 1.29, 6.99], "O22": [2.87, 6.46, 3.77], "O31": [10.23, 10.01, 5.31], "O33": [5.79, 3.58, 5.51], "O35": [6.77, 1.83, 1.87], "O39": [10.79, 11.27, 8.35], "O40": [10.83, 1.67, 4.45], "O41": [3.4, 4.6, 5.8], "O42": [2.16, 3.15, 3.95], "O44": [4.01, 1.7, 11.87], "O45": [5.6, 9.14, 9.95], "O49": [3.45, 0.81, 9.27], "O55": [6.13, 1.49, 9.56], "O56": [2.77, -1.4, 3.92], "O59": [2.77, 8.77, 8.89], "O63": [5.02, 4.22, 2.93], "Sc72": [7.45, 2.4, 5.58], "Sc73": [6.44, 10.99, 3.11], "Sc74": [3.58, -0.41, 5.58], "Sc77": [4.27, 7.63, 4.56], "Sc79": [0.22, 2.74, 2.85], "Sc83": [4.96, 0.36, -0.19], "Sc86": [4.12, 3.02, 4.52], "Sc88": [1.68, 5.25, 4.87], "Sc91": [7.9, 1.26, 8.51], "Sc94": [10.79, 11.56, 6.38], "Sc95": [8.48, 2.61, 1.13], "Sc96": [6.7, -0.83, 6.46], "Sc98": [5.42, 3.22, 1.19], "Sc99": [2.31, 3.62, 7.36], "Ag106": [1.75, 1.63, 5.2]}}, {"charge": "+2", "unpaired_electrons": 1, "carriers": "on or beside the defect", "formation_energy_in_r2scan_ev": -0.52, "correction_included_in_hse06_ev": 0.84, "bonds_of_the_added_Ag": "O at 2.14, O at 2.16, O at 2.17, O at 2.26, O at 2.43 Å", "atoms_with_most_spin": [{"atom": "Ag106", "spin": 0.37}, {"atom": "O42", "spin": 0.18, "from_the_added_atom_angstrom": 2.2, "bonds": "Sc at 2.03, Ag at 2.16, Sc at 2.20, Sc at 2.34 Å"}, {"atom": "O50", "spin": 0.17, "from_the_added_atom_angstrom": 2.1, "bonds": "Sc at 2.14, Ag at 2.14, Sc at 2.15, Sc at 2.23, Sc at 2.40 Å"}, {"atom": "O15", "spin": 0.17, "from_the_added_atom_angstrom": 2.3, "bonds": "Sc at 2.10, Sc at 2.11, Sc at 2.21, Ag at 2.26 Å"}], "other_minima": [{"uncorrected_energy_over_this_in_hse06_ev": 0.32, "unpaired_electrons": 1}], "unpaired_electrons_tried_in_either_method": [1], "starts": {"HSE06": 3, "r²SCAN": 24}, "largest_force_ev_per_angstrom": 0.017, "relaxed_positions_of_atoms_that_moved_over_0.15_angstrom": {"O7": [0.0, 4.2, 4.47], "O12": [7.6, 0.75, 4.51], "O15": [1.89, 10.72, 6.62], "O16": [4.37, 1.01, 3.95], "O20": [6.56, 1.32, 7.01], "O31": [10.29, 10.02, 5.28], "O33": [5.8, 3.59, 5.52], "O35": [6.76, 1.85, 1.91], "O40": [10.6, 1.75, 4.45], "O41": [3.41, 4.61, 5.82], "O42": [2.23, 3.36, 3.81], "O44": [3.99, 1.7, 11.87], "O45": [5.6, 9.15, 9.95], "O49": [3.45, 0.8, 9.27], "O52": [0.93, 3.82, 1.27], "O55": [6.15, 1.49, 9.58], "O63": [5.04, 4.25, 2.93], "Sc72": [7.46, 2.4, 5.59], "Sc74": [3.48, -0.34, 5.65], "Sc75": [1.91, 10.61, 8.82], "Sc79": [0.18, 2.76, 2.85], "Sc83": [4.95, 0.37, -0.19], "Sc86": [4.09, 3.04, 4.54], "Sc88": [1.72, 5.23, 4.83], "Sc91": [7.92, 1.26, 8.52], "Sc94": [10.85, 11.57, 6.37], "Sc95": [8.45, 2.62, 1.13], "Sc98": [5.4, 3.22, 1.21], "Sc99": [2.34, 3.59, 7.35], "Ag106": [1.7, 1.7, 5.09]}}, {"charge": "+1", "unpaired_electrons": 0, "carriers": "on or beside the defect", "lowest_of_the_charges_tried_at_fermi_levels": "above 0.90 eV and below 3.62 eV", "formation_energy_in_r2scan_ev": -0.33, "correction_included_in_hse06_ev": 0.35, "bonds_of_the_added_Ag": "O at 2.25, O at 2.33, O at 2.49, Sc at 2.71 Å", "other_minima": [{"uncorrected_energy_over_this_in_hse06_ev": 0.26, "unpaired_electrons": 0}], "unpaired_electrons_tried_in_either_method": [0, 2], "starts": {"HSE06": 2, "r²SCAN": 20}, "largest_force_ev_per_angstrom": 0.028, "relaxed_positions_of_atoms_that_moved_over_0.15_angstrom": {"O8": [7.85, 6.31, 3.22], "O12": [7.64, 1.0, 4.21], "O16": [4.41, 1.18, 3.79], "O17": [9.08, 3.99, 2.14], "O19": [7.07, 4.16, 0.27], "O22": [2.86, 6.78, 3.84], "O31": [10.32, 10.06, 5.29], "O33": [5.85, 3.64, 5.5], "O35": [6.59, 1.61, 1.51], "O40": [10.5, 1.79, 4.4], "O41": [3.42, 4.62, 5.83], "O42": [2.73, 4.15, 3.38], "O44": [3.9, 1.69, 11.81], "O49": [3.56, 0.75, 9.27], "O50": [3.41, 1.96, 6.2], "O52": [0.73, 3.76, 1.2], "O56": [2.72, -1.17, 4.02], "O60": [5.8, 9.43, 4.68], "O63": [5.31, 4.24, 2.84], "Sc72": [7.51, 2.44, 5.52], "Sc73": [6.38, 10.98, 3.09], "Sc79": [-0.17, 2.73, 2.71], "Sc83": [5.1, 0.41, -0.14], "Sc84": [6.62, 5.02, 4.17], "Sc86": [4.17, 3.16, 4.47], "Sc88": [1.8, 5.35, 4.76], "Sc90": [9.73, 5.79, 3.82], "Sc96": [6.66, -0.84, 6.49], "Sc98": [5.35, 3.23, 1.13], "Sc100": [3.59, 5.7, 2.19], "Ag106": [1.74, 1.97, 4.58]}}, {"charge": "0", "unpaired_electrons": 1, "carriers": "on or beside the defect", "formation_energy_in_r2scan_ev": 2.73, "bonds_of_the_added_Ag": "O at 2.27, O at 2.53, Sc at 2.74, Sc at 2.98, Sc at 2.99 Å", "atoms_with_most_spin": [{"atom": "Ag106", "spin": 0.38}, {"atom": "Sc86", "spin": 0.15, "from_the_added_atom_angstrom": 2.7, "bonds": "O at 2.02, O at 2.04, O at 2.08, O at 2.14, O at 2.21, O at 2.68, Ag at 2.74 Å"}], "other_minima": [{"uncorrected_energy_over_this_in_hse06_ev": 0.13, "unpaired_electrons": 1}], "unpaired_electrons_tried_in_either_method": [1], "starts": {"HSE06": 2, "r²SCAN": 19}, "largest_force_ev_per_angstrom": 0.015, "relaxed_positions_of_atoms_that_moved_over_0.15_angstrom": {"O41": [3.37, 4.49, 5.7], "O42": [4.98, 4.64, 2.91], "O49": [3.46, 0.99, 9.48], "O52": [0.96, 3.7, 1.25], "Sc79": [-0.17, 2.57, 2.81], "Sc102": [2.31, 2.5, 10.96], "Ag106": [2.52, 3.41, 2.87]}}, {"charge": "−1", "unpaired_electrons": 0, "carriers": "on or beside the defect", "lowest_of_the_charges_tried_at_fermi_levels": "above 3.62 eV", "formation_energy_in_r2scan_ev": 5.15, "correction_included_in_hse06_ev": -0.19, "bonds_of_the_added_Ag": "O at 2.39, Sc at 2.70, Sc at 2.84, Sc at 2.84, Sc at 2.87, Sc at 2.91, Sc at 3.12 Å", "unpaired_electrons_tried_in_either_method": [0], "starts": {"HSE06": 1, "r²SCAN": 18}, "largest_force_ev_per_angstrom": 0.033, "relaxed_positions_of_atoms_that_moved_over_0.15_angstrom": {"O8": [7.83, 6.32, 3.3], "O12": [7.6, 0.6, 4.48], "O17": [9.15, 3.97, 2.13], "O19": [7.14, 4.08, 0.26], "O32": [5.24, 7.54, 2.84], "O41": [3.41, 4.52, 5.79], "O42": [5.65, 5.05, 2.35], "O52": [0.89, 3.7, 1.22], "O63": [6.03, 2.72, 3.54], "Sc86": [4.32, 2.82, 4.85], "Sc88": [1.78, 5.37, 4.85], "Sc97": [8.09, 5.6, 1.28], "Sc100": [3.86, 5.97, 2.05], "Sc102": [2.28, 2.5, 11.04], "Ag106": [2.62, 3.51, 2.86]}}]}